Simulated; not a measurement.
{"formula": "Ca2TeO5", "space_group": "C2/c", "property": "refractive index and optical absorption", "method": {"name": "r²SCAN by independent particles, moved to HSE06's gap, without excitons, local fields, phonons or spin–orbit coupling", "program": "dft", "known_error": "In our tests on 54 crystals with direct gaps over 1.2 eV, it missed the refractive index measured below the gap by 3% on average, while Abbe numbers were about a quarter too high, and absorption near the edge was often only half the measured."}, "notes": ["If p, d or f levels of Te form a band edge, spin–orbit coupling mixes them, which can shrink the spread between polarisations.", "The remaining notes are on the crystal's structure and ground state.", "The gap in r²SCAN is typically 20 to 30% too narrow, by our tests."], "structure": {"cell": {"a": 12.021, "b": 5.632, "c": 7.229, "beta": 123.25}, "sites": [["Ca", "8f", 0.1566, 0.48, 0.4923], ["Te", "4a", 0, 0, 0], ["O", "4e", 0, 0.84, 0.25], ["O", "8f", 0.0559, 0.3009, 0.1358], ["O", "8f", 0.1813, 0.0907, 0.6264]], "relaxed_in": "r²SCAN", "starting_structure": "a calculated one from the Open Quantum Materials Database"}, "values": {"refractive_index_at_long_wavelengths": 1.86, "electronic_permittivity": 3.47, "refractive_index_at_589_nm": 1.89, "refractive_index_at_589_nm_by_polarisation": {"at 17° from c": 1.87, "at 16° from a": 1.9, "along b": 1.9}, "birefringence_at_long_wavelengths": 0.032, "birefringence_at_589_nm": 0.031, "abbe_number": 41, "onset_of_direct_absorption_at_1_per_μm_eV": 4.73, "onset_above_band_gap_eV": 0.26, "onset_of_direct_absorption_at_10_per_μm_eV": 5.55, "direct_absorption_at_589_nm_per_μm": 0, "efficiency_of_an_ideal_solar_cell_0.5_μm_thick_by_direct_absorption_percent": 0.0}, "ground_state": {"method": "r²SCAN", "program": "dft", "energy_above_hull_meV_per_atom": 40, "magnetic_order": "none"}, "notes_on_the_results": {"notes": ["Every transition is moved up by 1.10 eV, which makes the least direct gap 4.67 eV, as in HSE06. The band gap in HSE06 is 4.48 eV, and without phonons nothing is absorbed between the two.", "The transition across r²SCAN's least direct gap, at Γ, is allowed: its Kane energy 2|p|²/m is 1.13 eV, as a mean over polarisations.", "Some polarisation reaches 1 per μm at 4.68 eV, and at 5.26 eV all of them do, a spread of 0.58 eV. The first polarisation lies at 23° from c and the last along b, 90° apart.", "Up to 12 eV, the mean ε₂, smoothed by 0.1 eV, has peaks of 1.9 at 6.5 eV and 7.2 at 10.5 eV.", "The onsets share the error of HSE06's gap. In our tests on crystals other than halides to which it gave 4 to 6 eV, HSE06 missed 14 measured band gaps by 0.4 eV on average, nearly always too narrow, and 28 edges of absorption by as much, either way.", "The remaining notes are on the crystal's structure and ground state.", "Another structure of this formula, one built by analogy with a form of Ca₂UO₅, in space group P2_1/c, lies 38 meV per atom below the crystal."]}, "run_times": {"this_property": ["HSE06 single point with band energies (16 atoms, 30 k-points, bands at 5 k-points): 16 s on 16 vCPUs (AMD EPYC).", "r²SCAN single point with independent-particle optics (16 atoms, 100 k-points, 132 bands, k·p interpolation between the k-points): 92 s on 4 vCPUs (AMD EPYC).", "r²SCAN single point with independent-particle optics (16 atoms, 100 k-points, 1 k-point for the optics, 48 empty bands): 26 s on 4 vCPUs (AMD EPYC).", "Together these used 12 vCPU-minutes."]}}